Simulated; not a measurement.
{"formula": "Zn3BeS4", "space_group": "I-42m", "property": "point defect", "of": {"defect": "Li on Zn's site", "site": ["Zn", "2a", 0, 0, 0]}, "method": {"name": "HSE06 supercell at one k-point, with the atoms held where r²SCAN left them after a search in PBEsol, and corrected for its size", "program": "VASP 6.6.1, with our DFT code for the band gap and the permittivities, and pydefect 0.10.1 for the correction", "known_error": "Only two deep acceptors' levels were checked, which were 0.06 and 0.13 eV deeper than measured; it binds localised holes less deeply than our study in r²SCAN, by up to 2 eV in the widest gaps."}, "notes": ["This Li has no valence electron left to give once the defect's charge is −1, so at +1 the further holes are on the host's atoms, some of which may have formed a new bond. Only the nearest neighbours are listed, so longer bonds may be left out.", "The remaining notes are on the crystal's structure and ground state.", "The gap in r²SCAN is typically 20 to 30% too narrow, by our tests."], "caution": "Some of these results are doubtful; see the notes after them.", "values": {"host_band_gap_eV": 4.0, "stable_charges": null, "transition_levels": [{"charges": "+1/-1", "above_valence_band_eV": null, "below_conduction_band_eV": null}]}, "structure": {"cell": {"a": 5.262, "c": 10.485}, "sites": [["Zn", "2a", 0, 0, 0], ["Zn", "4d", 0, 0.5, 0.25], ["Be", "2b", 0, 0, 0.5], ["S", "8i", 0.2329, 0.2329, 0.382]], "relaxed_in": "r²SCAN", "starting_structure": "a calculated one from the Alexandria database"}, "ground_state": {"method": "r²SCAN", "program": "our DFT code", "energy_above_hull_meV_per_atom": 12, "magnetic_order": "none"}, "notes_on_the_results": {"notes": ["Charges from +1 to −1 were calculated, in a supercell of 48 atoms whose images lie 9.8 Å apart. There, at one mean-value k-point, away from Γ, VASP relaxed eight defect structures with PBEsol, and then, with r²SCAN, the best at each charge that the defect held. A relaxation stops, often at its first step in the second functional, once it is predicted to gain under 4 meV more in the first or 8 meV in the second, and that gain is counted. One that runs out of steps may have up to 50 meV left. The size correction (after Kumagai and Oba) uses a static permittivity of 8.2 to 8.3 by axis. Of two sites it is on the one that is lowest at a charge of −1, by 0.10 eV in PBEsol. Its other charges were started only there, and on another site its levels may differ.", "VASP then ran HSE06 on three of the defect's structures and on the perfect cell, with the atoms held. Those are the states that were stable in r²SCAN or might become so, and the hybrid hasn't tested any other charge. The valence-band top is the perfect cell's highest level, moved by r²SCAN's step from its k-point to the true top, and the gap of 4.0 eV is HSE06's by our DFT code.", "As the Fermi level rises through the gap, the defect's charge seems to go from +1 to −1. (+1/−1) isn't settled: at a charge of 0, the study in r²SCAN, with self-interaction taken out, traps its hole, and the hybrid binds it less than that study does, and by under 0.6 eV if at all, on a structure from that study. Whatever that state's energy, the charges +1 and −1 cross 0.13 eV above the valence-band top and 3.87 eV below the conduction-band bottom, so the acceptor level is at least that deep. The charge of +1 may not be stable at all, since the state at a charge of 0 may lie lower.", "Counting from the valence-band top, the study from r²SCAN's energies, in the same gap, has (0/−1) at 0.32 eV. That study's energy at a charge of 0 isn't plain r²SCAN's, whose self-interaction tends to spread a carrier. The trapped hole's energy is taken from its orbital, as calculated in the same structure without that carrier.", "At a charge of −1, it has 4 S at 2.38 Å, where Zn had 4 S at 2.34 Å. At a charge of +1, it has 4 S at 2.24 to 2.35 Å, where Zn had 4 S at 2.34 Å, and lies 0.5 Å off the site, and 2 S atoms have moved 0.8 Å off their sites.", "With self-interaction taken out, the study in r²SCAN traps a hole 0.32 eV from the valence-band top, at a charge of 0. Methods can differ by half an eV or more on such a carrier, even on one structure.", "These further numbers aren't settled. A state at a charge of 0 isn't counted, since a carrier is bound less than in r²SCAN with its self-interaction taken out. If it is counted, then by HSE06's own states, at +1, 0 and −1, the metastable (0/−1) lies 0.02 eV above the valence-band top. The energy of so spread a hole depends on the cell. At its one k-point, the perfect crystal's highest filled level lies 0.12 eV below the valence-band top, and the hole gains up to 0.15 eV by exchange with itself.", "No starting structure put a second hole into the first one's distortion, so a state with two may lie lower than any here, which would deepen its level or add one.", "HSE06 often makes so wide a gap too narrow, by a few tenths of an eV or, in the widest, by over 2 eV, so levels may lie further from one edge or both than is given, and one just inside the true gap may be missed."]}, "run_times": {"this_property": ["Our DFT code, r²SCAN single point (8 atoms, 75 k-points): 5 s on 4 vCPUs (AMD EPYC).", "Our DFT code, HSE06 single point with band energies (8 atoms, 32 k-points, bands at 1 k-point): 16 s on 16 vCPUs (AMD EPYC).", "Our DFT code, r²SCAN single point with band energies (8 atoms, 147 k-points, bands at 4 k-points): 6 s on 4 vCPUs (AMD EPYC).", "Our DFT code, r²SCAN DFPT Γ-point phonons, permittivity and Born charges with their ground state (8 atoms, 75 k-points, further k-points of its own for the field's response): 39 s on 4 vCPUs (AMD EPYC).", "pydefect, finite-size charge corrections, 13 runs: 1 to 4 s each on 4 vCPUs (AMD EPYC), summing to 30 s.", "Its runs, timed or not, include those on the perfect crystal, and the semilocal search for the defect's structures."]}}